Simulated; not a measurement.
{"formula": "CuAu4Al3", "space_group": "I4/mmm", "property": "electric field gradients and quadrupole couplings", "method": {"name": "r²SCAN", "program": "dft", "known_error": "These runs use's own PAW data, which differ from the ground state's."}, "notes": ["The gradients are for atoms at rest. Vzz is the tensor's principal value of largest size. A coupling is the size of eQVzz/h, for the isotope's tabulated quadrupole moment Q (Stone, IAEA, INDC(NDS)-0833, 2021). A site's number counts its element's sites in the structure's order.", "Spin–orbit coupling is left out, which can move the gradients at and beside Au. In our tests it moved some heavy elements' by next to nothing, and Bi's in Bi₂Se₃ by over half."], "caution": "Some of these results are doubtful; see the notes after them.", "structure": {"cell": {"a": 4.532, "c": 12.121}, "sites": [["Cu", "2a", 0, 0, 0], ["Au", "8g", 0, 0.5, 0.1256], ["Al", "2b", 0, 0, 0.5], ["Al", "4e", 0, 0, 0.2445]], "relaxed_in": "r²SCAN", "starting_structure": "a calculated one from the Alexandria database"}, "values": {"sites": {"Cu": {"Vzz_1e21_V_per_m2": -0.09, "asymmetry": 0.0, "isotope": "63Cu", "quadrupole_coupling_size_MHz": 0.482, "highest_NQR_line_MHz": 0.241}, "Au": {"Vzz_1e21_V_per_m2": 5.86, "asymmetry": 0.88, "Vzz_axis": "at right angles to c", "isotope": "197Au", "quadrupole_coupling_size_MHz": 77.5, "highest_NQR_line_MHz": 43.5}, "Al1": {"Vzz_1e21_V_per_m2": 0.33, "asymmetry": 0.0, "isotope": "27Al", "quadrupole_coupling_size_MHz": 1.18, "highest_NQR_line_MHz": 0.355}, "Al2": {"Vzz_1e21_V_per_m2": -0.56, "asymmetry": 0.0, "isotope": "27Al", "quadrupole_coupling_size_MHz": 1.98, "highest_NQR_line_MHz": 0.594}}}, "ground_state": {"method": "r²SCAN", "program": "dft", "energy_above_hull_meV_per_atom": 68, "magnetic_order": "none"}, "notes_on_the_results": {"notes": ["By Löwdin's projections in the DFT code, Au's d orbitals hold 9.63 electrons, and dxy + dx²−y² − (dxz + dyz)/2 − dz² is +0.03, with z along the axis of Vzz. These counts move charge from anions to cations, so they compare only between sites with like neighbours, and to about 0.03 electron. A positive imbalance makes Vzz more positive, but uneven p orbitals, which aren't counted, often outweigh it.", "The gradient at Au is less sure than the known error says. Those of linear gold(I) were 11 to 38% too small, and those of square-planar gold(III) up to 1.9 mm/s off, most of all where the measured one is near zero.", "At Cu, Al1 and Al2, a coarser mesh of k-points may change the gradient by up to a quarter, or by 0.04 × 10²¹ V/m² where it is small.", "Where the asymmetry is near 1, Vzz's sign and axis say little."]}, "run_times": {"this_property": ["r²SCAN single point with electric field gradients (8 atoms, 3,200 k-points): 25 s on 4 vCPUs (Intel Xeon).", "r²SCAN single point with electric field gradients on a coarser k-mesh as a check (8 atoms, 1,600 k-points): 22 s on 4 vCPUs (Intel Xeon).", "r²SCAN single point (8 atoms, 864 k-points): 18 s on 4 vCPUs (AMD EPYC).", "Together these used 4.3 vCPU-minutes."]}}